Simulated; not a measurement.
{"formula": "TaFeRuAl", "space_group": "F-43m", "property": "large polarons", "method": {"name": "r²SCAN, by Fröhlich's model and Feynman's solution of it, from the band masses, the Born charges and the vibrations at Γ", "program": "dft", "known_error": "In our tests on six simple semiconductors and halides, the electrons' coupling lay within 20% of the value that follows from measurements in five (listed by Devreese, arXiv:cond-mat/0004497) and was half of it in CuCl (whose measured phonon we took from memory), and holes, edges of d or f bands and compounds of Pb, Bi or Po weren't tested."}, "notes": ["Spin–orbit coupling is left out. Where an edge is made of the levels of Ta, other than s levels, it can change that carrier's mass severalfold, and the other values change with the mass.", "Masses are in electron masses, at the polar phonons' energy from each band edge, and α is the Fröhlich coupling. The model leaves out short-range forces, which can trap a carrier whatever its α.", "The remaining notes are on the crystal's structure and ground state.", "r²SCAN puts the magnetic metals Cr, Fe and Co too low in energy beside many of their compounds, so one that has been made can seem unstable, most of all where that element is among its competing phases.", "In an intermetallic compound, boride, carbide or silicide of a transition metal, the gap in r²SCAN can be too wide as well as too narrow."], "caution": "Some of these results are doubtful; see the notes after them.", "structure": {"cell": {"a": 6.023}, "sites": [["Ta", "4a", 0, 0, 0], ["Fe", "4c", 0.25, 0.25, 0.25], ["Ru", "4d", 0.75, 0.75, 0.75], ["Al", "4b", 0.5, 0.5, 0.5]], "relaxed_in": "r²SCAN", "starting_structure": "a calculated one from the Open Quantum Materials Database"}, "values": {"electron_frohlich_coupling": 0.16, "electron_polaron_binding_meV": 5.9, "electron_polaron_mass_m_e": 0.26, "hole_frohlich_coupling": 0.209, "hole_polaron_binding_meV": 7.7, "hole_polaron_mass_m_e": 0.49, "mean_longitudinal_polar_phonon_meV": 37}, "ground_state": {"method": "r²SCAN", "program": "dft", "energy_above_hull_meV_per_atom": 31, "magnetic_order": "none"}, "notes_on_the_results": {"notes": ["ε∞ is 27.93 and ε₀ is 50.5, and 1/ε∞ − 1/ε₀, as a mean over directions, is 0.0160. The longitudinal polar modes that screen most lie between 30 and 45 meV.", "Electrons, at X: the conductivity mass is 0.26, and α uses ⟨√m⟩² = 0.27. Summed over the polar modes, α is 0.16, and with a mean phonon of 37 meV the length √(ħ/2mω) is 19.7 Å. The polaron is bound by 5.9 meV, and its mass is 0.26.", "Holes, at Γ: the conductivity mass is 0.47, and α uses ⟨√m⟩² = 0.46, over 3 bands. Summed over the polar modes, α is 0.21, and with a mean phonon of 37 meV the length √(ħ/2mω) is 15.0 Å. The polaron is bound by 7.7 meV, and its mass is 0.49. By direction and band, the masses run from about 0.23 to 0.69 or more, so one mass stands for them only roughly.", "With so narrow a calculated gap, ε∞ and a light band's mass can be far off, and the polarons' values with them."]}, "run_times": {"this_property": ["r²SCAN DFPT Γ-point phonons, permittivity and Born charges with their ground state (4 atoms, 9×9×9 k-mesh, further k-points of its own for the field's response): 39 s on 4 vCPUs (Intel Xeon).", "r²SCAN single point with band energies, 2 runs (4 atoms, 432 k-points): 5 s (bands at 56 k-points) and 10 s (bands at 49 k-points) on 4 vCPUs (Intel Xeon).", "Together these used 3.6 vCPU-minutes."]}}